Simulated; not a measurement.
{"formula": "TeO3", "space_group": "Pnna", "property": "effective masses", "method": {"name": "r²SCAN without spin–orbit coupling or phonons, as the bare bands' conductivity masses, averaged over each edge's carriers at 300 K", "program": "The DFT code and BoltzTraP2 26.3.1", "known_error": "In our tests against HSE06 with spin–orbit coupling, r²SCAN's mean masses were 8% off for the electrons of 12 semiconductors and 13% off for the holes of nine, which were mostly too light."}, "notes": ["A carrier's mass is the harmonic mean over directions.", "The distance to the next band is the least at one k-point, among the states within 0.1 eV of the edge.", "The remaining notes are on the crystal's structure and ground state.", "The gap in r²SCAN is typically 20 to 30% too narrow, by our tests."], "structure": {"cell": {"a": 5.141, "b": 4.819, "c": 8.363}, "sites": [["Te", "4c", 0.25, 0, 0.0925], ["O", "4d", 0.1136, 0.25, 0.25], ["O", "8e", 0.065, 0.2133, 0.9266]], "relaxed_in": "r²SCAN", "starting_structure": "a calculated one from the Alexandria database"}, "values": {"electron_mass_mₑ": 0.45, "electron_masses_by_direction_mₑ": {"along c": 0.4, "along a": 0.45, "along b": 0.54}, "electron_density_of_states_mass_mₑ": 0.45, "effective_density_of_conduction_states_at_300_K_per_cm3": 7.5e+18, "conduction_bottom_at": "Γ", "distance_to_the_next_conduction_band_eV": 1.63, "hole_mass_mₑ": 2.9, "hole_masses_by_direction_mₑ": {"along c": 1.5, "along b": 4.7, "along a": 7.9}, "hole_density_of_states_mass_mₑ": 3.6, "effective_density_of_valence_states_at_300_K_per_cm3": 1.7e+20, "valence_top_at": "Γ", "distance_to_the_next_valence_band_eV": 0.18}, "ground_state": {"method": "r²SCAN", "program": "dft", "energy_above_hull_meV_per_atom": 42, "magnetic_order": "none"}, "notes_on_the_results": {"notes": ["The remaining notes are on the crystal's structure and ground state.", "The crystal lies 42 meV per atom above another structure of this formula, a measured one (COD 7035629) in space group R-3c."]}, "run_times": {"this_property": ["r²SCAN single point with band energies, 2 runs (16 atoms, 48 k-points): 8 s (bands at 31 k-points) and 10 s (bands at 60 k-points) on 4 vCPUs (AMD EPYC).", "r²SCAN single point with band energies, 4 runs (16 atoms, 48 k-points): from 7 s (bands at 196 k-points) to 11 s (bands at 320 k-points) on 16 vCPUs (AMD EPYC), summing to 36 s.", "BoltzTraP2, band interpolation and Boltzmann transport (16 atoms, 5 bands, 524 irreducible k-points): 19 s on 4 vCPUs (AMD EPYC).", "Together these used 12 vCPU-minutes."]}}